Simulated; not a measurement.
{"reaction": "Pt(CO)3 → Pt(CO)2 + CO", "what": "Loss of CO from tricarbonylplatinum as a neutral molecule, in the gas", "ligands": {"CO": "carbonyl"}, "about": "Each species is calculated as one uncharged molecule in vacuum, in its lowest form found, whatever its form in a real solid, liquid or vapour. Molecules are chosen to fill series, and some have never been made.", "series": ["Loss of CO from M(CO)3 as a neutral molecule, in the gas", "Loss of L from PtL3 as a neutral molecule, in the gas", "Loss of CO from Pt(CO)ₙ as a neutral molecule, in the gas"], "method": {"program": "The DFT code, in Gaussian basis sets, with all electrons and scalar relativity (X2C).", "structures": "Shapes, conformers and spins were searched with the learned potential OrbMol-v2. The lowest few of each spin were then relaxed in PBE0-D3(BJ), which also gave the harmonic vibrations. That used x2c-TZVPPall on C and H, and the energies' basis on other atoms.", "energies": "Single points on those structures, each with a search for lower electronic states, in x2c-TZVPPall (quadruple zeta from K on) with added diffuse functions, and with no counterpoise correction. Open shells are unrestricted, and so is a singlet where that lowers it. Each species has the spin that is lowest in ωB97M-V, which is the main method. ωB97M(2) is a double hybrid.", "CCSD(T)": "On restricted Hartree–Fock orbitals, in x2c-TZVPPall, plus MP2's change on going to x2c-QZVPPall with added diffuse functions. Hf to Hg instead have cc-pwCVTZ-PP and cc-pwCVQZ-PP, with core potentials. The valence is correlated, with any shells just under it, and the rest is frozen. It isn't extrapolated to a complete basis.", "thermal_terms": "An ideal gas at 1 bar, of rigid rotors with PBE0-D3(BJ)'s unscaled harmonic vibrations. The entropy of modes under about 100 cm⁻¹ is damped by Grimme's formula. Only one conformer counts, so entropies and free energies of floppy molecules are rough. All the methods share these terms, and the spin–orbit shift.", "charges_and_bond_orders": "Intrinsic charges and spin populations come from the DFT code's own form of intrinsic atomic orbitals, and bond orders are Wiberg–Mayer indices in similar orbitals.", "spin_orbit_coupling": "Its shift is that of self-consistent two-component PBE0, in a triple-zeta basis with spin–orbit core potentials on heavy atoms. A light degenerate radical has its first-order lowering instead, and a free F, Cl or Br atom has its hydride's shift plus that lowering (an atom's from the DFT code's built-in PBE atom)."}, "check_against_measurements": "This reaction counts as unchecked, as the check had too few cases like it. On 25 measured binding enthalpies of neutral ligands (mostly CO on transition metals, and amines and ethers on group 13), ωB97M-V is off by a mean of 13 kJ/mol (12%), and misses the marks that were set beforehand.", "check_of_the_search": "Of 139 random reactions that were searched again, with 2.5 times the effort and other random starts, 0 of 263 species and 2 of 32 saddles came out over 4 kJ/mol lower. The largest fall in a barrier was 41 kJ/mol (13%). The reaction enthalpies moved by a mean of 0.1 kJ/mol (0.04%). That leaves out 1 whose repeat hadn't ended.", "products_less_reactants": {"enthalpy_at_298_K_kJ_per_mol": {"ωB97M-V": 81.9, "PBE0-D3(BJ)": 99.9, "r²SCAN-D4": 110.9, "ωB97M(2)": 87.2, "CCSD(T)": 70.9}, "agreement": "The 5 values agree on its sign. They span 40 kJ/mol, or 49% of ωB97M-V's.", "its_parts_kJ_per_mol": {"ωB97M-V electronic energy": 82.3, "spin–orbit shift": 4.2, "PBE0-D3(BJ) zero-point energy": -6.1, "heating to 298 K": 1.5}, "PBE0-D3(BJ)_entropy_at_298_K_J_per_mol_K": 146, "ωB97M-V_Gibbs_energy_at_1_bar_kJ_per_mol": {"298 K": 38, "500 K": 8, "700 K": -23}, "D3(BJ)_dispersion's_part_of_PBE0's_value_kJ_per_mol": 6.0}, "the_broken_bond_in_PBE0-D3(BJ)": {"ligand": "CO", "distances_Å": {"Pt–C": 1.922}, "bond_order": 0.76, "relaxed_force_constant_N_per_m": 251, "ligand's_intrinsic_charge_e": -0.17, "ligand's_Bader_charge_e": -0.1, "electronic_energy_to_part_the_unrelaxed_fragments_kJ_per_mol": 182, "their_relaxation_afterwards_kJ_per_mol": {"the rest": -81, "the ligand": -1}}, "ceilings_on_the_rate": {"method": "A rough ceiling, as no path was searched: the equilibrium constant, times the rate at which the two products would rejoin if every collision of hard spheres 5 Å across did so, and at most kT/h. A barrier to rejoining, a change of spin or the need to line up makes the real rate lower, perhaps by powers of ten. It's the forward rate alone, in the high-pressure limit, so a small molecule at a reactor's pressure can be far slower, and a surface far faster. The rates aren't checked against measurements, and an error of 10 kJ/mol changes one 8-fold at 300 °C. The methods share their entropies, whose error can be tenfold too, and isn't in the spread.", "200 °C": {"log10_of_the_rate_per_s": {"ωB97M-V": 8.6, "PBE0-D3(BJ)": 6.6, "r²SCAN-D4": 5.4, "ωB97M(2)": 8.0, "CCSD(T)": 9.8}, "spread_across_methods_in_powers_of_ten": 4.4, "in_ωB97M-V": {"set_by": "the products' parting", "ΔH_kJ_per_mol": 80, "log10_of_the_prefactor_of_exp(−ΔH/RT)_per_s": 17.5}}, "300 °C": {"log10_of_the_rate_per_s": {"ωB97M-V": 10.2, "PBE0-D3(BJ)": 8.5, "r²SCAN-D4": 7.5, "ωB97M(2)": 9.7, "CCSD(T)": 11.2}, "spread_across_methods_in_powers_of_ten": 3.6, "in_ωB97M-V": {"set_by": "the products' parting", "ΔH_kJ_per_mol": 79, "log10_of_the_prefactor_of_exp(−ΔH/RT)_per_s": 17.4}}, "400 °C": {"log10_of_the_rate_per_s": {"ωB97M-V": 11.3, "PBE0-D3(BJ)": 9.9, "r²SCAN-D4": 9.0, "ωB97M(2)": 10.8, "CCSD(T)": 12.1}, "spread_across_methods_in_powers_of_ten": 3.1, "in_ωB97M-V": {"set_by": "the products' parting", "ΔH_kJ_per_mol": 78, "log10_of_the_prefactor_of_exp(−ΔH/RT)_per_s": 17.3}}}, "species": [{"species": "Pt(CO)3", "name": "tricarbonylplatinum", "formula": "C3O3Pt", "spin": "singlet", "starts_relaxed": {"by the learned potential": 16, "by DFT, until clearly higher": 4}, "in_PBE0-D3(BJ)": {"bonds_to_the_centre": [{"ligand": "CO", "count": 3, "distances_Å": {"Pt–C": 1.922}, "bond_order": 0.76, "relaxed_force_constant_N_per_m": 251, "ligand's_intrinsic_charge_e": -0.17}], "angles_degrees": {"C–Pt–C": [120]}, "centre's_charge_e": {"intrinsic": 0.5, "Bader": 0.29}, "dipole_moment_D": 0.0, "highest_filled_level_eV": -7.8, "orbital_gap_eV": 4.86, "zero_point_energy_kJ_per_mol": 61.3, "entropy_at_298_K_J_per_mol_K": 369, "strongest_harmonic_infrared_bands_[cm⁻¹,km/mol]": [[377, 198], [469, 6], [523, 27], [2130, 2615]], "atoms_Å": "Pt 0.000 0.000 0.000; C 0.882 -1.120 -1.288; O 1.405 -1.782 -2.048; C 0.048 1.911 -0.196; O 0.077 3.040 -0.310; C -0.927 -0.791 1.485; O -1.476 -1.261 2.361"}}, {"species": "Pt(CO)2", "name": "dicarbonylplatinum", "formula": "C2O2Pt", "spin": "singlet", "starts_relaxed": {"by the learned potential": 16, "by DFT, until clearly higher": 3}, "in_PBE0-D3(BJ)": {"bonds_to_the_centre": [{"ligand": "CO", "count": 2, "distances_Å": {"Pt–C": 1.888}, "bond_order": 0.88, "relaxed_force_constant_N_per_m": 293, "ligand's_intrinsic_charge_e": 0.0}], "angles_degrees": {"C–Pt–C": [163]}, "centre's_charge_e": {"intrinsic": 0.01, "Bader": 0.11}, "dipole_moment_D": 0.38, "highest_filled_level_eV": -7.29, "orbital_gap_eV": 4.71, "zero_point_energy_kJ_per_mol": 41.8, "entropy_at_298_K_J_per_mol_K": 317, "strongest_harmonic_infrared_bands_[cm⁻¹,km/mol]": [[353, 1], [428, 137], [2138, 1958], [2232, 35]], "atoms_Å": "Pt 0.000 0.000 0.000; C -1.679 0.157 0.849; O -2.712 0.153 1.312; C 1.448 -0.641 -1.028; O 2.254 -1.113 -1.669"}}, {"species": "CO", "name": "carbon monoxide", "formula": "CO", "smiles": "[C-]#[O+]", "spin": "singlet"}], "run_times": ["search over shapes, conformers and spins, with the learned potential OrbMol-v2, 3 runs (2 to 7 atoms): 11 to 35 s each on 4 vCPUs (AMD EPYC, Intel Xeon).", "PBE0-D3(BJ) relaxations and vibrations, in the DFT code, 3 runs (2 to 7 atoms): 6 to 726 s each on 4 vCPUs (AMD EPYC).", "single points in four functionals, with PBE0's charges and bond orders, in the DFT code, 3 runs (2 to 7 atoms): 9 to 111 s each on 4 vCPUs (AMD EPYC).", "PBE0 single points without and with spin–orbit coupling, in the DFT code, 3 runs (2 to 7 atoms): 3 to 13 s each on 4 vCPUs (AMD EPYC).", "CCSD(T) in a triple-zeta basis, and MP2 in a quadruple-zeta one, in the DFT code (7 atoms): 72 s on 16 vCPUs (AMD EPYC).", "CCSD(T) in a triple-zeta basis, and MP2 in a quadruple-zeta one, in the DFT code (5 atoms): 45 s on 8 vCPUs (AMD EPYC).", "CCSD(T) in a triple-zeta basis, and MP2 in a quadruple-zeta one, in the DFT code (2 atoms): 3 s on 4 vCPUs (AMD EPYC).", "PBE0-D3(BJ) single points of the two unrelaxed fragments, in the DFT code (5 atoms): 17 s on 4 vCPUs (AMD EPYC)."]}